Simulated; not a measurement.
{"material": "amorphous Si₈₅Ti₁₅ oxide", "family": "silicate glasses and oxynitrides", "design": {"base": "Si", "second": "Ti", "second_percent": 15, "third": null, "third_percent": 0, "fourth": null, "fourth_percent": 0, "nitrogen": 0}, "nominal_atomic_percent": {"O": 66.67, "Si": 28.33, "Ti": 5.0}, "method": "One cell of this glass, which learned potentials quenched from the melt and DFT then relaxed. One cell's values scatter about the glass's. Springs kept the hot anions from pairing. So fast a quench leaves more disorder than a real glass has, and the composition may really crystallise or unmix. VASP then calculated the cells in r²SCAN+rVV10 at one k-point, without spin. A learned potential proposes how the ions follow a strain or a field, and directions in which it slides are pinned. That can leave one cell's modulus a fifth too high. The moduli are Voigt's averages, an upper bound. Neighbours are counted within 1.32 times the cation's usual distance to its three nearest anions, and their means are over the cations. The mean bond length averages each kind of bond's median. The formation energy is from the elements' crystals and molecules, with no correction. The electrons' responses are plain r²SCAN's. The spectrum is of independent electrons on a finer mesh, with the empty bands raised by HSE06's shift. Tauc's line is fitted where α is 30,000 to 100,000 per cm, and no gap is given where it ends well below the cells' lowest transitions. The index is at 633 nm, from ε∞ in a finite field, with that spectrum's dispersion.", "check_against_measurements": {"summary": "Against measurements on dense films and bulk glasses of oxides and oxynitrides, this method's mean error, and its root-mean-square error in a change, were: density 1% low and 5% (45 cases); Young's modulus 18% low and 21% (29 cases); index 1% high and 3% (34 cases); dielectric constant κ 3% low and 37% (76 cases); Tauc gap 13% low and 23% (31 cases, and 1 with no value). Over amorphous materials of all sorts, they were 1% high and 2% for 50 bond lengths, and 1% high and 13% for 53 coordination numbers. No formation energy or thermal conductivity was compared.", "properties": {"density": {"bar": "met", "least_change_taken_as_resolved": "12%"}, "Young's modulus": {"bar": "missed, with an error in a change of 21% (23% among films), against a bar of 11% and 64% for predicting no change", "least_change_taken_as_resolved": "26%"}, "refractive index": {"bar": "missed, with an error in a change of 4.1% among films, against a bar of 3.5% and 19% for predicting no change", "least_change_taken_as_resolved": "7%"}, "dielectric constant κ": {"bar": "missed, with an error in a change of 37% (45% among films), against a bar of 15% and 90% for predicting no change", "least_change_taken_as_resolved": "57%"}, "Tauc gap": {"bar": "missed, with an error in a change of 23%, against a bar of 9% and 39% for predicting no change", "least_change_taken_as_resolved": "26%"}, "mean bond length": {"bar": "missed, with an error in a change of 2.7% among films, against a bar of 2% and 22% for predicting no change", "least_change_taken_as_resolved": "4%"}, "mean coordination number": {"bar": "missed, with an error in a change of 13% (15% among films), against a bar of 10% and 69% for predicting no change", "least_change_taken_as_resolved": "17%"}}}, "atoms_in_the_cell": {"O": 66, "Si": 28, "Ti": 5}, "density_g_per_cm3": 2.462, "youngs_modulus_gpa": 69.328, "mean_coordination": 4.091, "mean_bond_length_angstrom": 1.655, "formation_energy_ev_per_atom": -2.995, "static_dielectric_constant": 4.73, "refractive_index": 1.576, "tauc_gap_ev": 5.332, "bulk_modulus_gpa": 41.342, "shear_modulus_gpa": 28.401, "electronic_dielectric_constant": 2.439, "hse06_gap_between_levels_at_gamma_ev": 4.733, "failures": [], "structure_from_the_learned_potential": {"cubic_cell_side_angstrom": 11.184, "positions_angstrom": {"O": [[2.188, 5.576, 8.201], [0.027, 9.906, 3.065], [7.07, 0.454, 4.09], [0.046, 7.488, 7.291], [5.104, 11.113, 2.679], [5.954, 2.494, 2.563], [1.506, 9.02, 5.451], [6.313, 5.113, 10.747], [4.266, 4.383, 2.462], [1.74, 4.876, 2.891], [4.584, 0.623, 8.44], [4.54, 8.624, 0.789], [6.642, 6.408, 6.122], [7.302, 7.613, 10.658], [3.786, 9.56, 9.677], [0.285, 6.463, 4.432], [2.165, 0.256, 1.334], [8.426, 9.599, 3.249], [7.662, 0.567, 1.783], [1.388, 0.273, 4.517], [4.232, 1.083, 10.944], [1.732, 4.985, 10.732], [7.442, 8.578, 8.184], [5.188, 6.917, 7.968], [0.005, 4.379, 7.171], [1.976, 8.862, 0.425], [10.566, 5.148, 2.233], [1.667, 3.139, 8.856], [2.346, 3.615, 6.362], [8.196, 3.422, 9.857], [11.036, 3.876, 4.563], [9.088, 3.173, 1.128], [10.287, 10.99, 5.706], [8.443, 5.747, 0.919], [9.803, 2.296, 6.353], [8.486, 9.96, 10.116], [2.437, 10.519, 7.66], [7.965, 7.046, 3.887], [9.576, 8.468, 5.32], [4.729, 4.491, 6.823], [4.206, 2.915, 4.652], [0.847, 7.217, 9.753], [0.243, 9.625, 8.89], [3.519, 6.854, 2.456], [5.307, 8.538, 3.341], [8.807, 0.407, 7.98], [6.779, 0.671, 9.835], [6.072, 6.695, 1.626], [3.907, 10.458, 5.094], [6.893, 9.091, 5.322], [8.918, 4.767, 5.865], [5.556, 2.911, 9.559], [9.327, 1.198, 10.465], [3.348, 7.012, 10.239], [6.845, 4.792, 8.207], [9.816, 0.768, 3.439], [10.818, 3.374, 10.429], [2.025, 2.523, 0.202], [1.78, 0.368, 9.946], [3.434, 5.446, 4.748], [9.593, 7.737, 9.357], [6.112, 4.51, 4.382], [4.906, 9.482, 7.281], [8.324, 4.411, 3.251], [2.654, 9.461, 3.173], [0.227, 0.816, 7.844]], "Si": [[10.22, 3.826, 5.984], [5.184, 3.557, 3.497], [9.09, 4.616, 1.876], [5.297, 1.325, 9.711], [8.423, 0.019, 3.135], [8.187, 8.459, 9.616], [2.608, 1.038, 11.173], [10.041, 0.826, 6.978], [4.859, 7.668, 2.045], [6.725, 4.035, 9.617], [1.164, 10.924, 8.594], [6.318, 0.964, 2.633], [1.542, 4.186, 7.631], [8.207, 8.516, 4.462], [3.943, 10.325, 8.247], [5.808, 5.587, 7.276], [2.068, 6.186, 9.709], [10.994, 11.081, 4.215], [11.065, 8.044, 8.801], [2.376, 10.128, 4.65], [3.699, 4.108, 5.655], [7.031, 6.304, 0.389], [0.292, 5.081, 3.558], [3.39, 8.518, 10.842], [1.237, 3.49, 10.384], [8.335, 0.283, 9.561], [3.218, 5.424, 3.126], [9.363, 2.786, 10.774]], "Ti": [[0.083, 7.864, 5.55], [1.527, 9.858, 1.881], [6.158, 8.194, 7.041], [7.689, 5.392, 4.649], [5.449, 10.083, 4.2]]}}, "structure_relaxed_by_dft": {"cubic_cell_side_angstrom": 11.197, "positions_angstrom": {"O": [[2.191, 5.623, 8.214], [0.02, 9.941, 3.061], [7.075, 0.464, 4.099], [0.081, 7.521, 7.288], [5.118, 11.084, 2.696], [5.934, 2.47, 2.55], [1.493, 9.04, 5.407], [6.349, 5.061, 10.811], [4.272, 4.397, 2.449], [1.759, 4.866, 2.967], [4.606, 0.598, 8.428], [4.556, 8.652, 0.793], [6.649, 6.402, 6.139], [7.326, 7.569, 10.656], [3.822, 9.562, 9.674], [0.25, 6.45, 4.459], [2.169, 0.316, 1.351], [8.428, 9.615, 3.273], [7.664, 0.549, 1.784], [1.387, 0.298, 4.506], [4.245, 1.055, 10.938], [1.673, 5.017, 10.727], [7.399, 8.594, 8.205], [5.174, 6.902, 7.975], [0.002, 4.415, 7.183], [1.991, 8.935, 0.397], [10.611, 5.127, 2.24], [1.687, 3.175, 8.841], [2.347, 3.693, 6.344], [8.224, 3.394, 9.867], [11.03, 3.864, 4.589], [9.116, 3.174, 1.129], [10.307, 11.029, 5.72], [8.458, 5.753, 0.969], [9.797, 2.316, 6.401], [8.495, 9.935, 10.141], [2.424, 10.52, 7.683], [7.971, 7.053, 3.894], [9.58, 8.494, 5.346], [4.767, 4.468, 6.825], [4.21, 2.935, 4.644], [0.849, 7.276, 9.761], [0.206, 9.665, 8.895], [3.507, 6.867, 2.434], [5.285, 8.522, 3.371], [8.833, 0.391, 8.011], [6.789, 0.629, 9.848], [6.071, 6.709, 1.627], [3.893, 10.471, 5.089], [6.893, 9.094, 5.333], [8.912, 4.783, 5.903], [5.588, 2.883, 9.562], [9.33, 1.162, 10.511], [3.339, 7.03, 10.281], [6.858, 4.811, 8.258], [9.817, 0.785, 3.449], [10.849, 3.314, 10.43], [2.081, 2.56, 0.163], [1.775, 0.373, 9.971], [3.51, 5.488, 4.745], [9.59, 7.735, 9.305], [6.135, 4.509, 4.348], [4.866, 9.462, 7.244], [8.382, 4.397, 3.286], [2.65, 9.51, 3.13], [0.232, 0.844, 7.866]], "Si": [[10.218, 3.841, 6.015], [5.189, 3.559, 3.477], [9.125, 4.608, 1.895], [5.316, 1.295, 9.708], [8.429, 0.024, 3.147], [8.185, 8.441, 9.615], [2.622, 1.056, 11.181], [10.056, 0.838, 7.003], [4.857, 7.683, 2.045], [6.751, 4.014, 9.647], [1.156, 10.953, 8.613], [6.317, 0.942, 2.636], [1.546, 4.236, 7.628], [8.214, 8.524, 4.48], [3.94, 10.322, 8.24], [5.826, 5.576, 7.297], [2.054, 6.224, 9.727], [11.003, 11.111, 4.219], [11.072, 8.078, 8.793], [2.366, 10.157, 4.618], [3.723, 4.135, 5.65], [7.046, 6.287, 0.411], [0.291, 5.066, 3.59], [3.404, 8.548, 10.858], [1.245, 3.503, 10.372], [8.35, 0.249, 9.588], [3.235, 5.443, 3.129], [9.387, 2.757, 10.793]], "Ti": [[0.077, 7.882, 5.547], [1.511, 9.922, 1.85], [6.13, 8.184, 7.048], [7.705, 5.394, 4.654], [5.444, 10.069, 4.226]]}}, "run_times": ["melt and quench on the learned potential PET-MAD-S 1.6 (with VASP's single points, to correct its pressure), 6 runs (99 atoms): 6,055 to 6,686 s each on 4 vCPUs (AMD EPYC).", "r²SCAN+rVV10 relaxation in VASP, 6 runs (99 atoms): 630 to 1,566 s each on 16 vCPUs (AMD EPYC).", "r²SCAN response to a field in VASP, 4 runs (99 atoms): 742 to 2,095 s each on 16 vCPUs (AMD EPYC, Intel Xeon).", "r²SCAN+rVV10 force constants in VASP, 4 runs (99 atoms): 729 to 993 s each on 16 vCPUs (AMD EPYC).", "r²SCAN+rVV10 elastic constants in VASP, 6 runs (99 atoms): 764 to 1,370 s each on 16 vCPUs (AMD EPYC, Intel Xeon).", "HSE06 levels in VASP, 4 runs (99 atoms): 142 to 205 s each on 16 vCPUs (AMD EPYC, Intel Xeon).", "r²SCAN optical spectrum in VASP, 4 runs (99 atoms): 372 to 1,144 s each on 16 vCPUs (AMD EPYC, Intel Xeon).", "r²SCAN response to a field in VASP (again, by damped steps, as the Born charges had missed their sum rule), 2 runs (99 atoms): 1,300 to 2,540 s each on 16 vCPUs (AMD EPYC, Intel Xeon)."]}